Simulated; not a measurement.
{"film": "amorphous In–Ga–Zn oxide (In:Ga:Zn = 2:3:1)", "defect": "one added H", "method": "Plane-wave PAW DFT in VASP 6.6.1, with the potentials In_d, Ga_d_GW, Zn, O and H, at 450 eV, in a periodic amorphous cell of about 72 metal atoms, made self-consistent at the one k-point (¼, ¼, ¼). Each run begins with a rough one in PBEsol, which in a charged cell gives a BRMIX warning, as it starts from neutral atoms. Every run is a single point at a structure that r²SCAN relaxed in our DFT code, in a cell that a learned potential had quenched. A defect's structure is a minimum from a search about one site. It needn't be the lowest there, nor its charge the stable one. The cell has one defect for about 100 O, and a uniform background cancels any charge. Its O are matched to the perfect film's by the least movement, which also names any vacant site, and a distance from the defect is from the nearest of that site and its H. r²SCAN and LAK are meta-GGAs, and HSE06 is a screened hybrid. A shift is a core electron's binding energy, as XPS sees it, less its element's mean in the perfect cell. An initial-state shift has no hole, and is that of the depth of r²SCAN's 1s level, for the metals too. A shift with the hole comes from the cost in total energy of taking an electron from one atom's O 1s, In 3d, Ga 2p or Zn 2p shell and out of the cell, while the valence electrons relax, without spin, and the atoms and the other core electrons are held. That cost less the 1s level's depth is set against its mean over eight O, or two atoms of that metal, drawn at random from the perfect cell, and the difference is added to the initial-state shift. A defect's cell is aligned with the perfect one on the levels of the half of the atoms that lie furthest from the defect. The atoms described are any hydroxyl's O, the nearest metal to any H on metal and, where electrons are trapped, the nearby metal or pair of metals whose spheres gain most s electrons in r²SCAN. Beside an H, those must also match the metals that hold the electrons in our DFT code. If that leaves no O or no metal, the most changed one is added, which is that within 4 Å whose 1s level the defect moves most, up or down. In, Ga and Zn count as bonded to O within 2.65, 2.35 and 2.5 Å, and to H within 2.45, 2.2 and 2.25, and H to O within 1.3.", "film's_making": "The film is modelled by 8 cubic, periodic and stoichiometric cells of 174 atoms, with no surface and no hydrogen of their own. A learned potential cooled each from a melt, at 10 K/ps from 1,900 to 700 K, at no pressure. r²SCAN relaxed the cells to zero pressure, though a cube keeps a shear stress of about 1 GPa, and aged them: it put a vacancy (neutral, and +2) or a proton at each O, or a hydride beside each metal atom, relaxed, undid that and relaxed again, and kept any form that was over 0.04 eV lower with no O–O or metal–metal bond. A wider search can still find lower ones. A sputtered or ALD film isn't made so, and its structure may differ.", "known_errors": "An initial-state shift can have the wrong sign beside a defect: in our first 450 or so defects, r²SCAN's hole added 0.4 to 1.0 eV at a hydroxyl, and took 0.3 to 1.0 eV from a metal with trapped electrons, 0.2 ± 0.1 from a hydride's metal and 0.1 ± 0.2 from an O beside a vacancy. Beside a charged defect that was alone, with no free carriers, the shifts would be roughly 0.2 eV higher for each positive charge and lower for each negative one, which can be 100% of them, and that isn't added. The few drawn atoms leave the zero of the shifts with a hole unsure by about 0.04 eV, or 8% of a shift of 0.5 eV. In five defects' cells, a cutoff of 600 eV or four k-points moved r²SCAN's shifts by at most 0.01 eV, or 2% of their mean size. Between gases, such shifts were within about 5% of those of PySCF with all electrons, though each metal had only two or three gases. No larger cell was tried, and no second code has repeated a film.", "lab_check": "Against hydroxyls' measured O 1s shifts in eight crystalline hydroxides and oxyhydroxides, r²SCAN's were 14% (0.16 eV) off on average, mostly too small, which passes our bar of 25%. LAK's and HSE06's were 12% off. In amorphous InGaZnO₄, ZnGa₂O₄ and ZnAl₂O₄, seven separations of O 1s from a metal's line, less the same in that metal's own oxide, were 92% (0.23 eV) off in r²SCAN, which misses that bar, though the sources themselves scatter by 0.1 to 0.3 eV. The shifts of metal–metal bonds in GaSe and InSe had the right sign and were 33% too small, but are too few for a test. No shift at a vacancy or a hydride was checked.", "series": "XPS shifts: added H atoms in amorphous In–Ga–Zn oxide (In:Ga:Zn = 2:3:1)", "cell": {"name": "cell 2, site 117", "atoms_with_no_defect": "In24 Ga36 Zn12 O102", "side_Å": 12.98, "film's_density_g/cm³": 5.81}, "charge": "+1", "hydrogen_is": "a hydroxyl", "atoms_within_4_Å_of_the_defect_or_described_below,_by_their_numbers_in_this_cell,_xyz_in_Å": "H 174: 0.00 0.00 0.00; O 117: -0.95 -0.11 -0.21; O 136: 1.64 -0.75 0.61; Ga 29: -1.18 -1.56 -1.43; O 130: -0.49 0.41 2.37; Ga 45: -2.14 0.09 1.36; O 102: 0.89 1.09 -2.19; Ga 55: 1.85 -1.85 -0.89; Ga 41: 1.06 -0.87 2.42; O 114: 0.47 -1.82 -2.13; In 7: -2.32 1.36 -1.71; O 79: -1.23 2.89 -0.91; O 92: 0.03 -2.40 2.25; Ga 46: 0.53 2.04 2.66; Zn 68: 3.38 0.11 0.84; O 85: -3.40 0.75 0.08; O 152: 2.01 0.98 2.68; O 124: -2.57 -0.67 -2.32; O 96: -1.84 -3.01 -0.62; Ga 28: 2.73 0.91 -2.18; O 107: -2.80 -1.62 1.66; In 20: 0.66 3.16 -1.80; O 169: 3.17 -0.87 -1.72; O 98: -0.11 3.50 1.77; O 141: 3.65 1.45 -0.57", "atoms": [{"line": "O 1s of atom 117", "is": "a hydroxyl's O", "neighbours_(and_how_many_O_each_metal_has)": "Ga at 1.91 Å (4 O), Ga at 1.98 Å (5 O), In at 2.50 Å (6 O); H at 0.983 Å", "from_the_defect_Å": 0.98, "in_the_perfect_film": "Ga at 1.84 Å (4 O), Ga at 1.84 Å (5 O), In at 2.21 Å (6 O)", "moved_from_there_Å": 0.2, "initial-state_shift_in_r²SCAN_eV": 1.3, "of_which_the_change_from_the_perfect_film_eV": 1.61, "shift_with_the_hole_eV": {"r²SCAN": 2.07, "LAK": 2.16, "HSE06": 2.08}}, {"line": "Ga 2p of atom 29", "is": "the most changed metal within 4 Å", "neighbours": "O at 1.79, 1.80, 1.87 and 1.91 Å; nearest metal Zn at 2.93 Å", "from_the_defect_Å": 2.42, "in_the_perfect_film": "O at 1.81, 1.82, 1.84 and 1.90 Å; nearest metal In at 2.97 Å", "moved_from_there_Å": 0.17, "initial-state_shift_in_r²SCAN_eV": 0.36, "of_which_the_change_from_the_perfect_film_eV": 0.46, "shift_with_the_hole_eV": {"r²SCAN": 0.48, "LAK": 0.44, "HSE06": 0.47}}], "other_atoms_within_4_Å": {"columns": "the atom (and its neighbours), its distance from the defect in Å, its initial-state shift in r²SCAN, and the change in that from the perfect film, in eV", "rows": ["O 136 (Ga2Zn) 1.90 0.03 0.39", "O 130 (InGa3) 2.46 0.64 0.17", "Ga 45 (5 O) 2.54 0.53 0.12", "O 102 (InGaZn) 2.60 -0.15 0.09", "Ga 55 (4 O) 2.77 -0.04 0.16", "Ga 41 (5 O) 2.78 0.15 0.17", "O 114 (Ga2Zn) 2.83 0.26 0.18", "In 7 (6 O) 3.18 -0.05 0.27", "O 79 (In2Ga) 3.27 0.07 0.22", "O 92 (InGa2) 3.28 -0.40 0.08", "Ga 46 (4 O) 3.40 0.56 0.07", "Zn 68 (5 O) 3.48 0.02 0.12", "O 85 (InGa2, was InGa2Zn) 3.48 0.43 0.04", "O 152 (InGa2Zn) 3.49 0.48 0.07", "O 124 (InGaZn2) 3.52 0.64 0.44", "O 96 (InGa2) 3.58 -0.11 0.14", "Ga 28 (5 O, was 4 O) 3.61 0.17 0.04", "O 107 (In2GaZn) 3.64 -0.03 0.02", "In 20 (5 O) 3.70 0.28 0.11", "O 169 (InGa2) 3.71 -0.32 0.09", "O 98 (InGa2) 3.92 0.06 0.03", "O 141 (Ga2Zn) 3.97 0.22 0.02"]}, "initial-state_shifts_in_r²SCAN_of_the_cell's_101_O_other_than_a_hydroxyl's": {"mean_change_from_the_perfect_film_of_the_14_within_4_Å_eV": 0.14, "greatest_eV": {"here": 0.95, "at_the_same_sites_in_the_perfect_film": 1.0}, "number_over_+0.8_eV": {"here": 1, "at_the_same_sites_in_the_perfect_film": 1}}, "rough_addition_to_the_shifts_beside_the_defect_if_it_were_alone,_with_no_background_or_free_carriers,_as_a_point_charge_in_the_film's_calculated_static_permittivity_eV": 0.2, "mean_seconds_for_one_hole_on_16_vCPUs,_with_the_last_two_starting_from_r²SCAN's_orbitals": {"the start in PBEsol": 269, "r²SCAN": 403, "LAK": 538, "HSE06": 3032}, "run_times": ["r²SCAN ground state, with core levels and field gradients, in VASP, 2 runs (174 to 175 atoms): 697 to 704 s each on 16 vCPUs (AMD EPYC).", "single points with a core hole in r²SCAN, then LAK, then HSE06, in VASP, 2 runs (175 atoms): 3,537 to 4,949 s each on 16 vCPUs (Intel Xeon).", "LAK ground state, with core levels and field gradients, in VASP (175 atoms): 704 s on 16 vCPUs (Intel Xeon).", "HSE06 ground state, with core levels and field gradients, in VASP (175 atoms): 2,279 s on 16 vCPUs (Intel Xeon)."]}